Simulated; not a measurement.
{"formula": "SrCaMgSbAs", "space_group": "Cmc2_1", "property": "effective masses", "method": {"name": "r²SCAN+rVV10 without spin–orbit coupling or phonons, as the bare bands' conductivity masses, averaged over each edge's carriers at 300 K", "program": "The DFT code and BoltzTraP2 26.3.1", "known_error": "In our tests against HSE06 with spin–orbit coupling, r²SCAN's mean masses were 8% off for the electrons of 12 semiconductors and 13% off for the holes of nine, which were mostly too light."}, "notes": ["A carrier's mass is the harmonic mean over directions.", "The distance to the next band is the least at one k-point, among the states within 0.1 eV of the edge.", "Spin–orbit coupling on its heavy atoms can change the masses markedly.", "Coordinates of k are in the reciprocal axes of the conventional cell.", "The remaining notes are on the crystal's structure and ground state.", "The gap in r²SCAN+rVV10 is typically 20 to 30% too narrow, by our tests.", "With spin–orbit coupling a gap in r²SCAN+rVV10 is usually too narrow, so it needn't be nearer the real one than the gap without."], "values": {"electron_mass_mₑ": 0.34, "electron_masses_by_direction_mₑ": {"along a": 0.15, "along c": 0.79, "along b": 1.0}, "electron_density_of_states_mass_mₑ": 0.48, "effective_density_of_conduction_states_at_300_K_per_cm3": 8.3e+18, "conduction_bottom_at": "zone-boundary point k = (0, 1, 0)", "distance_to_the_next_conduction_band_eV": 0.84, "hole_mass_mₑ": 0.97, "hole_masses_by_direction_mₑ": {"along c": 0.76, "along a": 0.8, "along b": 1.9}, "hole_density_of_states_mass_mₑ": 1.5, "effective_density_of_valence_states_at_300_K_per_cm3": 4.4e+19, "valence_top_at": "Γ", "distance_to_the_next_valence_band_eV": 0.01}, "structure": {"cell": {"a": 4.494, "b": 17.094, "c": 7.605}, "sites": [["Sr", "4a", 0, 0.2106, 0], ["Ca", "4a", 0, 0.0344, 0.3557], ["Mg", "4a", 0, 0.4036, 0.1879], ["Sb", "4a", 0, 0.4348, 0.5639], ["As", "4a", 0, 0.1676, 0.5975]], "relaxed_in": "r²SCAN+rVV10", "starting_structure": "a calculated one from the Open Quantum Materials Database"}, "ground_state": {"method": "r²SCAN+rVV10", "program": "dft", "energy_above_hull_meV_per_atom": 0, "magnetic_order": "none"}, "run_times": {"this_property": ["r²SCAN+rVV10 single point with band energies, 2 runs (10 atoms, 45 k-points): 17 s (bands at 1 k-point) and 38 s (bands at 42 k-points) on 4 vCPUs (Intel Xeon).", "r²SCAN+rVV10 single point with band energies, 5 runs (10 atoms, 45 k-points): from 16 s (bands at 228 k-points) to 27 s (bands at 128 k-points) on 16 vCPUs (AMD EPYC), summing to 1.9 min.", "BoltzTraP2, band interpolation and Boltzmann transport (10 atoms, 6 bands, 617 irreducible k-points): 21 s on 4 vCPUs (AMD EPYC).", "Together these used 35 vCPU-minutes."]}}